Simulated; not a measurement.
{"formula": "Co2Ga", "space_group": "Pnma", "property": "orbital make-up of the electronic states", "method": {"name": "r²SCAN, with Löwdin's projections of the states", "program": "our DFT code", "known_error": "In our tests on 61 crystals, our DFT code and VASP agreed within 0.05 eV on a centre and 1 point on a share nine times in ten, but another choice of orbitals often changes a share by 10 to 60% of itself, and typically moves a centre by 0.1 eV, or by 0.3 for an early metal's d and 0.7 for a metal's p."}, "notes": ["Our DFT code projects the states on free atoms' orbitals, made orthogonal by Löwdin's method, and our own script averages over energy, so counts and shares are approximate.", "A shell's centre is the mean energy of the middle 80% of its filled states, over all its element's atoms, and its marks are the means around their 10% and 90% points. Its count includes its share of the bonds, so a formally empty shell has one too.", "Energies are from the Fermi level, and states are counted down to −12 eV, or −17 for Ga 4s and Ga 4p. A shell may have gaps between its marks, so its centre is a mean and needn't be a level. Weight in a distant band can pull a mark far out, and the centre too.", "Densities of states are of both spins, and are converged to about 5%, except beside narrow peaks and in dips. Those at the Fermi level are averaged over about 0.1 eV, so beside a steep edge they take in its tail.", "The rest of the states lies in shells that aren't named, such as most elements' outer s, or in no orbital, as between the atoms. Most metals' empty p shells aren't projected on, so their neighbours' counts and shares take in part of that weight.", "The remaining notes are on the crystal's structure and ground state.", "r²SCAN puts the magnetic metals Cr, Fe and Co too low in energy beside many of their compounds, so one that has been made can seem unstable, most of all where that element is among its competing phases.", "r²SCAN can give a metal moments that are too large, or that the real one lacks, and can choose the wrong order."], "values": {"filled_shells": {"Co 3d": {"electrons_per_atom": 7.8, "centre_eV": -2.6, "lower_mark_eV": -4.5, "upper_mark_eV": -0.8}, "Ga 4s": {"electrons_per_atom": 1.2, "centre_eV": -7.76, "lower_mark_eV": -10.5, "upper_mark_eV": -3.3}, "Ga 4p": {"electrons_per_atom": 2.6, "centre_eV": -4.4, "lower_mark_eV": -8.3, "upper_mark_eV": -1.4}}, "states_at_the_fermi_level_per_eV_per_atom": 0.36, "mean_states_per_eV_per_atom_in_ranges_from_the_fermi_level": {"−1.5 to 0 eV": 0.86, "−0.3 to 0 eV": 0.34, "0 to 0.3 eV": 0.46, "0 to 1.5 eV": 0.78}, "shares_at_the_fermi_level_percent": {"Co 3d": 70, "Ga 4p": 19, "Ga 4s": 3, "the rest": 7}, "states_at_the_fermi_level_per_eV_per_atom_of_its_element": {"Co 3d": 0.38, "Ga 4s": 0.036, "Ga 4p": 0.21}}, "structure": {"cell": {"a": 5.107, "b": 3.682, "c": 7.61}, "sites": [["Co", "4c", 0.0926, 0.25, 0.2429], ["Co", "4c", 0.1405, 0.25, 0.5766], ["Ga", "4c", 0.1537, 0.25, 0.9056]], "relaxed_in": "r²SCAN", "starting_structure": "a calculated one from the Alexandria database"}, "ground_state": {"method": "r²SCAN", "program": "our DFT code", "energy_above_hull_meV_per_atom": 62, "magnetic_order": "ferromagnetic"}, "notes_on_the_results": {"notes": ["Within 1.5 eV of the Fermi level the density of states, per eV and atom and averaged over about 0.1 eV, is highest (1.26) at −0.60 eV. Within 1.5 eV of the Fermi level it is lowest (0.33) at −0.15 eV."]}, "run_times": {"this_property": ["Our DFT code, r²SCAN single point with density of states (12 atoms, 350 k-points, 2,106-point k-mesh for the density of states, spin-polarised): 99 s on 16 vCPUs (AMD EPYC)."]}}